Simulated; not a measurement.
{"formula": "MnInBr2F", "space_group": "P4/mmm", "property": "magnetic ground state among collinear orders", "method": {"name": "r²SCAN+U+rVV10 (U = 1.7 eV on Mn)", "program": "dft", "known_error": "On oxides and halides with a U in our tests, it told rightly whether a magnet has a net moment or is an antiferromagnet in 158 of 184, missed measured ordered moments by 0.3 μB on average, and gave an order to 10 of 11 that really have none. Its competing phases and elements may have used any of our builds. Put on one zero, their energies agreed within 0.13 meV per atom in nine of ten, but about one magnetic run in fifty ended in another state."}, "notes": ["The moments are spins alone, and a site's is that within a sphere whose radius is about 0.4 of its atom's shortest bond.", "In our tests on five chlorides and bromides, the gap in r²SCAN with a U was up to 1.5 eV too narrow. We have tested no fluoride, whose gap may be several eV too narrow."], "caution": "Some of these results are doubtful; see the notes after them.", "structure": {"cell": {"a": 5.467, "c": 4.006}, "sites": [["Mn", "1a", 0, 0, 0], ["In", "1d", 0.5, 0.5, 0.5], ["Br", "2f", 0, 0.5, 0], ["F", "1b", 0, 0, 0.5]], "relaxed_in": "r²SCAN+U+rVV10 (U = 1.7 eV on Mn)", "starting_structure": "a calculated one from the Alexandria database"}, "values": {"magnetic_order": "antiferromagnetic", "kind_of_order_is_decided_in_this_method": true, "net_moment_μB_per_formula_unit": 0.0, "site_moments_μB": {"Mn": [4.05, -4.05]}, "list_of_orders": [{"order": "the ground state's order (spins opposed in all of the Mn–Mn pairs at 4.02 Å and all at 5.48 Å)", "energy_meV_per_magnetic_atom": -38}, {"order": "spins opposed in none of the Mn–Mn pairs at 4.02 Å and all at 5.48 Å", "energy_meV_per_magnetic_atom": -32}, {"order": "spins opposed in all of the Mn–Mn pairs at 4.02 Å and half at 5.48 Å", "energy_meV_per_magnetic_atom": -25}, {"order": "spins opposed in none of the Mn–Mn pairs at 4.02 Å and half at 5.48 Å", "energy_meV_per_magnetic_atom": -17.4}, {"order": "parallel spins", "energy_meV_per_magnetic_atom": 0}]}, "ground_state": {"method": "r²SCAN+U+rVV10", "program": "dft", "energy_above_hull_meV_per_atom": 41}, "notes_on_the_results": {"notes": ["By their coarse meshes of k-points, the list's energies can be several meV off.", "Spins are opposed in all of the Mn–Mn pairs at 4.01 Å and in all at 5.47 Å. The spins form alternating (111) layers, 2.8 Å apart. The pairs that Br or F bridges at over 140° are Mn–F–Mn at 4.01 Å (180°), all opposed; and Mn–Br–Mn at 5.47 Å (180°), all opposed.", "This is the lowest state found from six collinear starts. The list's distances and energies, per Mn, are from rougher runs with fewer k-points, on the structure relaxed from parallel spins. With the two compared states relaxed and with the full k-points, this state lies 38 meV per Mn below parallel spins. The list leaves out further states, from −9.4 up."]}}